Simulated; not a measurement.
{"formula": "C13H11CdNO7", "space_group": "P-1", "property": "relaxed structure and formation energy", "method": {"name": "r²SCAN+rVV10", "program": "dft", "known_error": "On molecular and organic crystals with hydrogen in our tests, none with a Hubbard U, it put 14 formation energies 0.1 eV per atom below their measured enthalpies, and made volumes 5% too small, on average. Its competing phases and elements may have used any of our builds. Put on one zero, their energies agreed within 0.13 meV per atom in nine of ten, but about one magnetic run in fifty ended in another state."}, "notes": ["The hull is built from a list of measured and predicted phases of these elements, in the same method. Most of those were relaxed by a learned potential and then loosely by DFT, which in a few left the potential's cell as it was.", "The formation energy leaves out zero-point energy, which matters with so much hydrogen.", "An organic compound can lie far above the hull and still keep, since its bonds change only over high barriers.", "The groups are judged by their atoms' distances, and leave out bonds to metals.", "A label such as H1 counts that element's sites, in the structure's order.", "The formation energy is relative to N₂ molecules, H₂ molecules, hcp Cd, graphite and O₂ molecules.", "Our list of phases has no other structure of this formula, so none was compared.", "The gap in r²SCAN+rVV10 is typically 20 to 30% too narrow, by our tests."], "structure": {"cell": {"a": 7.786, "b": 9.019, "c": 10.158, "alpha": 70.72, "beta": 75.32, "gamma": 66.82}, "sites": [["N", "2i", 0.2232, 0.0467, 0.0218], ["H", "2i", -0.0094, 0.5706, 0.3425], ["H", "2i", 0.0659, 0.6758, 0.0737], ["H", "2i", 0.1123, 0.6711, 0.3453], ["H", "2i", 0.2452, 0.0493, 0.2773], ["H", "2i", 0.2269, 0.2179, 0.8253], ["H", "2i", 0.2303, 0.858, 0.2078], ["H", "2i", 0.2892, 0.4869, 0.9348], ["H", "2i", 0.2997, 0.8215, 0.4814], ["H", "2i", 0.3244, 0.9658, 0.5196], ["H", "2i", 0.4238, 1.0084, 0.6968], ["H", "2i", 0.4227, 0.6307, 0.0943], ["Cd", "2i", 0.3659, 0.356, 0.3932], ["C", "2i", -0.0034, 0.2549, 0.311], ["C", "2i", 0.021, 0.2149, 0.4618], ["C", "2i", 0.0458, 0.6961, 0.9665], ["C", "2i", 0.1012, 0.1702, 0.0948], ["C", "2i", 0.1266, 0.1493, 0.2312], ["C", "2i", 0.158, 0.6145, 0.7468], ["C", "2i", 0.174, 0.5895, 0.8866], ["C", "2i", 0.2751, 0.0867, 0.8793], ["C", "2i", 0.281, 0.8827, 0.0961], ["C", "2i", 0.2993, 0.4969, 0.6629], ["C", "2i", 0.3841, 0.9679, 0.8094], ["C", "2i", 0.3887, 0.7591, 0.0318], ["C", "2i", 0.4484, 0.7948, 0.883], ["O", "2i", 0.1192, 0.7931, 0.4454], ["O", "2i", 0.1156, 0.584, 0.3059], ["O", "2i", 0.1825, 0.1865, 0.4898], ["O", "2i", 0.2313, 0.4342, 0.602], ["O", "2i", 0.3949, 0.8572, 0.4998], ["O", "2i", 0.4494, 0.3223, 0.1749], ["O", "2i", 0.4719, 0.4621, 0.6608]], "relaxed_in": "r²SCAN+rVV10", "before_relaxation": {"source": "a measured one from the Crystallography Open Database", "space_group": "P-1", "cell": {"a": 7.914, "b": 9.274, "c": 10.305, "alpha": 70.95, "beta": 74.54, "gamma": 66.08}, "sites": [["N", "2i", 0.2259, 0.0438, 0.0208], ["H", "2i", 0.0152, 0.5712, 0.332], ["H", "2i", 0.0558, 0.6853, 0.0552], ["H", "2i", 0.1255, 0.6453, 0.3479], ["H", "2i", 0.231, 0.0642, 0.266], ["H", "2i", 0.2388, 0.1905, 0.8283], ["H", "2i", 0.2461, 0.8556, 0.1876], ["H", "2i", 0.2634, 0.5056, 0.9246], ["H", "2i", 0.3107, 0.824, 0.4872], ["H", "2i", 0.3411, 0.9546, 0.4996], ["H", "2i", 0.4129, 0.9951, 0.7127], ["H", "2i", 0.4257, 0.6561, 0.0789], ["Cd", "2i", 0.3685, 0.3573, 0.3966], ["C", "2i", 0.0029, 0.2552, 0.3075], ["C", "2i", 0.0276, 0.2157, 0.4588], ["C", "2i", 0.0418, 0.7012, 0.9642], ["C", "2i", 0.104, 0.1686, 0.0939], ["C", "2i", 0.1293, 0.1488, 0.229], ["C", "2i", 0.1511, 0.6178, 0.7472], ["C", "2i", 0.167, 0.5945, 0.885], ["C", "2i", 0.2771, 0.0821, 0.878], ["C", "2i", 0.2822, 0.883, 0.0918], ["C", "2i", 0.2936, 0.5004, 0.6635], ["C", "2i", 0.3818, 0.9647, 0.8088], ["C", "2i", 0.3885, 0.7633, 0.0264], ["C", "2i", 0.446, 0.7959, 0.8788], ["O", "2i", 0.1101, 0.796, 0.4478], ["O", "2i", 0.1227, 0.5801, 0.3074], ["O", "2i", 0.1882, 0.1917, 0.4819], ["O", "2i", 0.2304, 0.4359, 0.6034], ["O", "2i", 0.3901, 0.8533, 0.5036], ["O", "2i", 0.4573, 0.3185, 0.1809], ["O", "2i", 0.4659, 0.4694, 0.6596]]}}, "values": {"formation_energy_eV_per_atom": -0.5, "energy_above_hull_meV_per_atom": 170, "cohesive_energy_eV_per_atom": 5.11, "band_gap_eV": 3.18, "gap_is_direct": true, "least_direct_gap_eV": 3.18, "density_g_per_cm3": 2.2, "volume_Å3_per_atom": 9.28, "magnetic_order": "none", "covalent_groups_of_non_metals_per_formula_unit": {"C13H7NO5": 1, "H2O": 2}, "dimensions_of_bonding": 2, "is_polar": false, "nearest_neighbours_Å": {"H–O": 0.98, "H–C": 1.08, "C–O": 1.25, "C–C": 1.36, "N–C": 1.36, "Cd–O": 2.23}, "neighbours": {"N": "3 C (1 at 1.36, 1 at 1.37 and 1 at 1.43 Å)", "H1, H3 and H8": "1 O at 0.98 to 0.99 Å, facing 1 O at 1.67 to 1.75 Å (O–H···O 168 to 175°)", "H2, H4, H5, H6, H7, H10 and H11": "1 C at 1.08 Å", "H9": "1 O at 0.98 Å, facing 1 O at 1.82 Å (O–H···O 159°)", "Cd": "6 O at 2.23 to 2.32 Å [CdO₆ octahedron, angles 81 to 100°]", "C1 and C6": "3 C at 1.39 to 1.50 Å", "C2 and C10": "2 O at 1.25 to 1.27 Å (123 to 124° apart) and 1 C at 1.50 Å", "C3, C5, C7, C11 and C12": "1 H at 1.08 Å and 2 C at 1.36 to 1.43 Å (C–C–C 119 to 121°)", "C4": "2 C at 1.39 Å and 1 N at 1.43 Å", "C8 and C9": "1 H at 1.08 Å, 1 C at 1.36 Å and 1 N at 1.36 to 1.37 Å (C–C–N 122°)", "C13": "1 O at 1.27 Å and 2 C at 1.43 Å", "O1": "1 C at 1.26 Å", "O2 and O5": "2 H at 0.98 to 0.99 Å (104 to 105° apart) and 1 Cd at 2.27 to 2.31 Å", "O3, O4, O6 and O7": "1 C at 1.25 to 1.27 Å and 1 Cd at 2.23 to 2.32 Å (C–O–Cd 126 to 137°)"}, "lowest_mixture_of_other_formulas": [{"formula": "C", "share_of_atoms": 0.364}, {"formula": "(NH4)2CO3·H2O", "space_group": "Pnma", "share_of_atoms": 0.258, "formation_energy_eV_per_atom": -0.855, "structure_is_from": "OQMD"}, {"formula": "H2O", "space_group": "R-3", "share_of_atoms": 0.227, "formation_energy_eV_per_atom": -1.067, "structure_is_from": "the Materials Project"}, {"formula": "CdCO3", "space_group": "R-3c", "share_of_atoms": 0.076, "formation_energy_eV_per_atom": -1.547, "structure_is_from": "the Materials Project"}, {"formula": "Cd(OH)2", "space_group": "Cm", "share_of_atoms": 0.076, "formation_energy_eV_per_atom": -1.19, "structure_is_from": "the Materials Project"}], "energy_above_that_mixture_meV_per_atom": 170}, "measured": ["Measured at 298 K: a = 7.914 Å, b = 9.274 Å, c = 10.305 Å, α = 70.95°, β = 74.54° and γ = 66.08° (Yan et al., Journal of Solid State Chemistry, 2016; COD 1561555). The relaxed volume is 5.1% smaller. In the measured cell, the relaxed fractional coordinates put every atom but H within 0.10 Å of its measured place, and every H within 0.25 Å. A measured place of H is often rough, above all where it was found with X-rays, which hardly see H and put it too near the atom that it is bonded to."], "notes_on_the_results": {"notes": ["DFT reaches this structure both by itself and after a learned potential has taken the relaxation's first steps. No distortion of lower symmetry was looked for, except any that an order of spins or orbitals brings, so the crystal may be unstable against one.", "Its volume ends 5% smaller than in the measured structure from which it began. The calculation leaves out thermal and zero-point expansion.", "The strongest bonds, judged by their lengths, form layers, and the shortest contact between those is H–O at 1.82 Å. Between atoms other than H it is O–O at 2.75 Å.", "No moments survive from a start with parallel spins.", "The band gap is direct, at the zone-boundary point k = (0.5, 0.5, 0.5). The valence bands are as high at the zone-boundary point k = (0.5, 0.5, 0), to within 0.01 eV. Here k is in the reciprocal axes of the conventional cell."]}, "run_times": {"relaxation_and_ground_state": ["The learned potential PET-MAD, first guess at the structure, which DFT may not use (66 atoms): 49 s on 4 vCPUs (AMD EPYC).", "r²SCAN+rVV10 single point, 2 runs (66 atoms, 18 k-points, spin-polarised): 19 to 20 s each on 16 vCPUs (AMD EPYC).", "r²SCAN+rVV10 relaxation, 3 runs (66 atoms): from 23 s (12 k-points, 9 steps) to 42 s (18 k-points, 11 steps) on 16 vCPUs (AMD EPYC), summing to 1.7 min.", "r²SCAN+rVV10 single point with band energies, 3 runs (66 atoms, 18 k-points): from 15 s (bands at 15 k-points) to 33 s (bands at 94 k-points) on 16 vCPUs (AMD EPYC), summing to 77 s.", "Together these used 62 vCPU-minutes."]}}